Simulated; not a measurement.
{"formula": "PdPt2Al2", "space_group": "P4/mbm", "property": "orbital make-up of the electronic states", "method": {"name": "r²SCAN, with Löwdin's projections of the states", "program": "our DFT code", "known_error": "In our tests on 61 crystals, our DFT code and VASP agreed within 0.05 eV on a centre and 1 point on a share nine times in ten, but another choice of orbitals often changes a share by 10 to 60% of itself, and typically moves a centre by 0.1 eV, or by 0.3 for an early metal's d and 0.7 for a metal's p."}, "notes": ["Our DFT code projects the states on free atoms' orbitals, made orthogonal by Löwdin's method, and our own script averages over energy, so counts and shares are approximate.", "A shell's centre is the mean energy of the middle 80% of its filled states, over all its element's atoms, and its marks are the means around their 10% and 90% points. Its count includes its share of the bonds, so a formally empty shell has one too.", "Energies are from the Fermi level, and states are counted down to −12 eV, or −17 for Al 3p. A shell may have gaps between its marks, so its centre is a mean and needn't be a level. Weight in a distant band can pull a mark far out, and the centre too.", "Densities of states are of both spins, and are converged to about 5%, except beside narrow peaks and in dips. Those at the Fermi level are averaged over about 0.1 eV, so beside a steep edge they take in its tail.", "The rest of the states lies in shells that aren't named, such as most elements' outer s, or in no orbital, as between the atoms. Most metals' empty p shells aren't projected on, so their neighbours' counts and shares take in part of that weight.", "These states are calculated without spin–orbit coupling, which would split Pt 5d."], "values": {"filled_shells": {"Pd 4d": {"electrons_per_atom": 9.4, "centre_eV": -2.27, "lower_mark_eV": -4.5, "upper_mark_eV": -1.0}, "Pt 5d": {"electrons_per_atom": 9.0, "centre_eV": -4.12, "lower_mark_eV": -6.3, "upper_mark_eV": -1.9}, "Al 3p": {"electrons_per_atom": 2.2, "centre_eV": -4.41, "lower_mark_eV": -8.2, "upper_mark_eV": -0.8}}, "states_at_the_fermi_level_per_eV_per_atom": 0.26, "mean_states_per_eV_per_atom_in_ranges_from_the_fermi_level": {"−1.5 to 0 eV": 0.64, "−0.3 to 0 eV": 0.31, "0 to 0.3 eV": 0.27, "0 to 1.5 eV": 0.23}, "shares_at_the_fermi_level_percent": {"Al 3p": 40, "Pt 5d": 21, "Pd 4d": 20, "the rest": 18}, "states_at_the_fermi_level_per_eV_per_atom_of_its_element": {"Pd 4d": 0.27, "Pt 5d": 0.14, "Al 3p": 0.27}}, "structure": {"cell": {"a": 7.326, "c": 2.79}, "sites": [["Pd", "2a", 0, 0, 0], ["Pt", "4g", 0.1381, 0.6381, 0], ["Al", "4h", 0.3393, 0.8393, 0.5]], "relaxed_in": "r²SCAN", "starting_structure": "a calculated one from the Alexandria database"}, "ground_state": {"method": "r²SCAN", "program": "our DFT code", "energy_above_hull_meV_per_atom": 68, "magnetic_order": "none"}, "notes_on_the_results": {"notes": ["Within 1.5 eV of the Fermi level the density of states, per eV and atom and averaged over about 0.1 eV, is highest (1.22) at the lower end of that range. Within 1.5 eV of the Fermi level it is lowest (0.16) at +0.95 eV."]}, "run_times": {"this_property": ["Our DFT code, r²SCAN single point with density of states (10 atoms, 325 k-points, 1,863-point k-mesh for the density of states): 11 s on 16 vCPUs (AMD EPYC)."]}}